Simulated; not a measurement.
{"formula": "Bi2SnS4", "space_group": "C2/m", "property": "refractive index and optical absorption", "method": {"name": "r²SCAN with spin–orbit coupling, by independent particles, with the shift that would give HSE06's gap without the coupling, and without excitons, local fields or phonons", "program": "dft", "known_error": "In our tests it missed 15 measured gaps of compounds of Tl, Pb or Bi by 0.4 eV on average, mostly too low, and eight refractive indices were 4% too high."}, "notes": ["Each transition is smeared by 0.1 eV, which limits how well an onset is placed.", "The remaining notes are on the crystal's structure and ground state.", "The ground state's two gaps alone don't show whether spin–orbit coupling has inverted the bands.", "Without spin–orbit coupling, the gap in r²SCAN+rVV10 of a compound of Pb, Bi or Po can be far wider than the real one, as it is in PbTe and Bi₂Te₃.", "With spin–orbit coupling a gap in r²SCAN+rVV10 is usually too narrow, unless the bands are inverted, so it needn't be nearer the real one than the gap without."], "caution": "Some of these results are doubtful; see the notes after them.", "values": {"refractive_index_at_long_wavelengths": 4.41, "electronic_permittivity": 19.5, "refractive_index_at_589_nm": 3.88, "refractive_index_at_589_nm_by_polarisation": {"at 31° from a": 3.89, "along b": 3.96, "at 58° from c": 3.83}, "birefringence_at_long_wavelengths": 0.797, "birefringence_at_589_nm": 0.134, "abbe_number": null, "onset_of_direct_absorption_at_1_per_μm_eV": 0.73, "onset_above_band_gap_eV": 0.25, "onset_of_direct_absorption_at_10_per_μm_eV": 1.09, "direct_absorption_at_589_nm_per_μm": 38, "efficiency_of_an_ideal_solar_cell_0.5_μm_thick_by_direct_absorption_percent": 11.9}, "structure": {"cell": {"a": 13.392, "b": 3.996, "c": 14.952, "beta": 116.84}, "sites": [["Bi", "4i", 0.2103, 0, 0.3654], ["Bi", "4i", 0.3456, 0, 0.145], ["Sn", "2a", 0, 0, 0], ["Sn", "2c", 0, 0, 0.5], ["S", "4i", -0.0005, 0, 0.8117], ["S", "4i", 0.1905, 0, 0.6931], ["S", "4i", 0.3308, 0, 0.9591], ["S", "4i", 0.389, 0, 0.5583]], "relaxed_in": "r²SCAN+rVV10", "starting_structure": "a calculated one from the Open Quantum Materials Database"}, "ground_state": {"method": "r²SCAN+rVV10", "program": "dft", "energy_above_hull_meV_per_atom": 45, "magnetic_order": "none"}, "notes_on_the_results": {"notes": ["Every transition is moved up by 0.22 eV, which without the coupling would make the least direct gap 1.14 eV, as in HSE06. The coupling narrows r²SCAN's least direct gap by 0.42 eV, to 0.50 eV, which the shift makes 0.72 eV. It narrows r²SCAN's band gap by 0.59 eV, and the same change turns the 1.07 eV in HSE06 into 0.48 eV.", "The polarisations' onsets lie close together: their spread, from where one reaches 1 per μm to where all do, is 0.06 eV.", "Up to 8 eV, the mean ε₂, smoothed by 0.1 eV, has peaks of 18 at 1.4 eV and 20 at 3.0 eV.", "Light of 589 nm lies above the direct gap, so the index there is the real part of a complex one, which we haven't tested and which can change fast with the wavelength. The mean index rises by 0.3456 from 656 to 486 nm, for an Abbe number of 8.3, which doesn't count, since the crystal absorbs at or near those wavelengths.", "Sunlight (AM1.5G) offers 66.8 mA/cm² above the band gap of 0.48 eV, of which a film 500 nm thick on a mirror, with no reflection at its front, absorbs 58.0 by direct transitions. With only the radiative loss of a perfect absorber with that gap, a film's efficiency would be 11.9%.", "Without the coupling, by the same functional and shift, absorption would reach 1 per μm at 1.25 eV, which is 0.18 eV above its band gap of 1.07 eV; the spread between polarisations would be 0.18 eV; at 589 nm the absorption would be 43 per μm and the index 4.30; a film's efficiency would be 27.9%.", "The remaining notes are on the crystal's structure and ground state.", "Another structure of this formula, one built by analogy with a form of PbBi₂S₄, in space group Pnma, lies 23 meV per atom below the crystal."]}, "run_times": {"this_property": ["r²SCAN single point (14 atoms, 36 k-points): 12 s on 4 vCPUs (AMD EPYC).", "r²SCAN single point (14 atoms, 135 k-points): 8 s on 16 vCPUs (AMD EPYC).", "r²SCAN single point with band energies, 3 runs (14 atoms, 100 k-points): from 9 s (bands at 11 k-points) to 21 s (bands at 126 k-points) on 16 vCPUs (AMD EPYC), summing to 40 s.", "HSE06 single point with band energies (14 atoms, 54 k-points, bands at 10 k-points): 26 s on 32 vCPUs (Intel Xeon).", "r²SCAN+SOC single point with band energies (14 atoms, 54 k-points, with a search for the band edges over many further k-points): 19 s on 16 vCPUs (AMD EPYC).", "r²SCAN+SOC ground state and band symmetries (14 atoms, 8×8×8 k-mesh): 4.5 min on 16 vCPUs (AMD EPYC).", "r²SCAN+SOC single point with independent-particle optics (14 atoms, 135 k-points, 1,080-point k-mesh for the optics, 266 bands): 9.8 min on 16 vCPUs (AMD EPYC).", "r²SCAN single point with independent-particle optics, 2 runs (14 atoms, 135 k-points, 133 bands): 29 s (k·p interpolation between the k-points) and 70 s (1,080-point k-mesh for the optics) on 16 vCPUs (AMD EPYC).", "Together these used 4.8 vCPU-hours."]}}